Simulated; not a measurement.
{"formula": "PrAlO3", "space_group": "R-3c", "property": "electric field gradients and quadrupole couplings", "method": {"name": "r²SCAN", "program": "our DFT code", "known_error": "In our tests on 74 crystals, 83 quadrupole couplings of various elements lay typically 10% from the measured ones, and within 25% four times in five, though small ones can be far off."}, "notes": ["The gradients are for atoms at rest. Vzz is the tensor's principal value of largest size. A coupling is the size of eQVzz/h, for the isotope's tabulated quadrupole moment Q (Stone, IAEA, INDC(NDS)-0833, 2021).", "Any hyperfine field from the 4f moments of Pr is left out.", "The remaining notes are on the crystal's structure and ground state.", "Pr is calculated as trivalent, with its 4f electrons held in the core, so their moment and levels are left out. Its PAW file is pslibrary's, regenerated with an added f projector that was set by agreement with VASP.", "Pr's filled 4f level can really lie above the anions' bands, and narrow the gap greatly.", "The gap in r²SCAN is usually too narrow, unless a real 4f level lies inside it."], "structure": {"cell": {"a": 5.353, "c": 12.995}, "sites": [["Pr", "6a", 0, 0, 0.25], ["Al", "6b", 0, 0, 0], ["O", "18e", 0.4585, 0, 0.25]], "relaxed_in": "r²SCAN", "starting_structure": "a calculated one from the Materials Project"}, "values": {"sites": {"Pr": {"Vzz_1e21_V_per_m2": null}, "Al": {"Vzz_1e21_V_per_m2": 0.139, "asymmetry": 0.0, "Vzz_axis": "along c", "isotope": "27Al", "quadrupole_coupling_size_MHz": 0.494, "highest_NQR_line_MHz": 0.148}, "O": {"Vzz_1e21_V_per_m2": 2.09, "asymmetry": 0.41, "isotope": "17O", "quadrupole_coupling_size_MHz": 1.3, "highest_NQR_line_MHz": 0.377}}}, "ground_state": {"method": "r²SCAN", "program": "our DFT code", "energy_above_hull_meV_per_atom": 0, "magnetic_order_without_4f_moments": "none"}, "notes_on_the_results": {"notes": ["In 10²¹ V/m², Vzz comes out as +4.41 (asymmetry 0.00) at Pr. That isn't given as a value, since the 4f electrons are frozen as a round shell, which leaves out their own gradient.", "By Löwdin's projections, Al's p orbital along the axis of Vzz holds 0.46 electrons, and the two across it 0.46 each on average. These counts move charge from anions to cations, so they compare only between sites with like neighbours, and to about 0.03 electron. In our tests an imbalance of under 0.2 electron followed the gradient poorly."]}, "run_times": {"this_property": ["Our DFT code, r²SCAN single point with electric field gradients (10 atoms, 7×7×7 k-mesh): 5 s on 4 vCPUs (AMD EPYC).", "Our DFT code, r²SCAN single point (10 atoms, 7×7×7 k-mesh): 7 s on 4 vCPUs (AMD EPYC).", "Together these used 48 vCPU-seconds."]}}